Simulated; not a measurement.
{"material": "amorphous Sb₃₇Se₆₃", "family": "infrared chalcogenide glasses", "design": {"base": "Se", "second": "Sb", "second_percent": 37, "third": null, "third_percent": 0, "fourth": null, "fourth_percent": 0}, "nominal_atomic_percent": {"Sb": 37.0, "Se": 63.0}, "method": "One cell of this glass. A learned potential (a NEP) made a melt of about 100 atoms at 1400 K. The DFT code then cooled it on r²SCAN+rVV10's own forces, from 1200 to 300 K at 14 K/ps under 0.3 GPa, at Γ, with large-core PAW datasets, a cutoff of 300 eV, a smearing of 0.15 eV, steps of 10 fs and a loose convergence of the electrons. It then relaxed the atoms and the volume at 0 K, with its usual datasets. One cell's values scatter about the glass's. The load was chosen to bring six trial glasses near their measured densities when a learned potential cooled them. So fast a quench leaves more disorder than a real glass has, and the composition may really crystallise or unmix. The DFT code calculated the cells in r²SCAN+rVV10 at Γ, without spin. A cell counts as relaxed if no force is over 0.15 eV/Å. A learned potential proposes how the ions follow a strain or a field, and directions in which it slides are pinned. That can leave one cell's modulus a fifth too high. The moduli are Voigt's averages, an upper bound. Neighbours are counted within 0.4 Å of the sum of their covalent radii but not across four-membered rings, and their means are over the atoms. The mean bond length averages each kind of bond's median. The formation energy is from the elements' crystals, in the same build and at the same cutoff but on their own k-meshes, with no correction. The electrons' responses are plain r²SCAN's. ε∞ and the Born charges are by perturbation theory, on a shifted 2×2×2 mesh. The spectrum is the DFT code's, of independent electrons on a 2×2×2 mesh, with the empty bands raised by HSE06's shift. Tauc's line is fitted where α is 100,000 to 400,000 per cm. The index is at 1550 nm, from that spectrum alone. The index leaves out the defects' absorption, below the Tauc gap or under 0.25 eV in r²SCAN. From that cut up to the foot of the range of Tauc's fit, or to 0.2 eV above the cut if that is higher, ε₂ is capped by a curve of Tauc's form, (1 − cut/E)², which is scaled to meet the spectrum there, so that ε₂ falls to zero with no step. That shape is a choice. The cut, and the share of ε₂ that the cap keeps, are the whole glass's. A nearly gapless cell's index can be a fifth from the others'.", "check_against_measurements": "None of these values has been checked against measurements.", "atoms_in_the_cell": {"Sb": 36, "Se": 62}, "density_g_per_cm3": 5.183, "youngs_modulus_gpa": null, "mean_coordination": 2.469, "mean_bond_length_angstrom": 2.619, "formation_energy_ev_per_atom": -0.166, "static_dielectric_constant": 27.545, "refractive_index": 3.228, "tauc_gap_ev": 1.413, "bulk_modulus_gpa": null, "shear_modulus_gpa": null, "electronic_dielectric_constant": 10.381, "hse06_gap_between_levels_at_gamma_ev": 1.572, "failures": [], "structure_relaxed_by_dft": {"cubic_cell_side_angstrom": 14.379, "positions_angstrom": {"Sb": [[12.838, 8.291, 1.536], [13.727, 12.92, 9.177], [9.175, 12.06, 3.007], [5.84, 8.102, 4.516], [2.533, 11.321, 12.36], [6.512, 11.918, 13.686], [13.881, 2.897, 1.599], [8.826, 5.097, 9.599], [1.58, 12.084, 5.146], [9.369, 8.74, 14.327], [3.205, 0.248, 10.733], [4.346, 11.199, 7.54], [7.846, 4.825, 0.378], [9.05, 10.867, 10.942], [4.378, 5.791, 1.501], [1.84, 4.617, 13.1], [14.028, 2.102, 10.567], [12.783, 13.941, 2.725], [3.929, 7.441, 7.941], [2.039, 1.609, 6.014], [11.894, 5.453, 3.763], [12.564, 10.716, 12.803], [12.26, 8.823, 8.124], [9.93, 0.165, 11.57], [2.317, 5.266, 4.819], [5.119, 6.261, 11.992], [9.387, 8.746, 5.813], [3.177, 13.018, 1.689], [14.265, 4.322, 7.212], [4.832, 2.075, 2.441], [9.034, 1.663, 3.648], [11.091, 3.52, 13.088], [6.004, 2.923, 10.523], [10.526, 2.264, 6.911], [6.301, 13.81, 5.847], [9.396, 13.767, 8.133]], "Se": [[11.142, 10.299, 1.357], [10.767, 8.957, 11.865], [0.221, 6.163, 9.845], [12.984, 1.737, 13.832], [4.224, 10.716, 14.316], [7.375, 10.821, 1.575], [3.102, 6.891, 13.789], [14.122, 8.873, 13.753], [14.085, 5.693, 12.172], [2.417, 13.059, 7.423], [0.072, 2.97, 4.895], [12.327, 6.482, 9.246], [3.55, 9.103, 3.589], [9.655, 12.363, 13.024], [4.055, 1.166, 13.059], [4.445, 12.346, 10.885], [4.514, 2.063, 5.025], [2.515, 3.802, 7.442], [13.998, 10.559, 10.615], [1.208, 11.314, 1.514], [8.427, 2.522, 9.598], [0.62, 6.687, 6.249], [6.198, 5.206, 9.206], [6.062, 8.729, 7.134], [7.019, 9.838, 12.287], [8.914, 5.667, 12.076], [10.337, 13.885, 1.567], [11.908, 8.339, 5.524], [7.046, 7.229, 0.758], [7.79, 13.664, 10.257], [9.497, 6.464, 3.254], [13.507, 12.33, 5.983], [11.024, 6.729, 0.499], [11.386, 4.666, 6.185], [9.073, 1.804, 13.37], [11.396, 3.332, 2.333], [7.221, 14.029, 3.389], [12.546, 11.635, 3.922], [1.541, 14.238, 3.596], [13.7, 1.247, 8.159], [2.299, 7.247, 2.831], [9.67, 8.565, 8.399], [8.104, 12.05, 6.731], [2.45, 9.459, 7.242], [4.787, 1.281, 8.94], [8.433, 6.343, 5.396], [14.353, 5.326, 0.88], [5.559, 4.106, 13.804], [2.312, 9.137, 10.949], [4.878, 5.821, 5.24], [13.672, 14.058, 11.477], [11.174, 12.087, 9.024], [4.544, 8.614, 10.334], [4.927, 11.737, 4.975], [10.926, 0.414, 5.119], [11.61, 3.044, 10.57], [8.087, 2.439, 5.989], [6.816, 3.712, 2.8], [3.294, 4.855, 10.78], [2.845, 3.7, 1.977], [14.032, 12.816, 0.6], [2.142, 0.118, 14.119]]}}, "notes_on_the_results": {"why_null": "Values of youngs_modulus_gpa, bulk_modulus_gpa and shear_modulus_gpa that aren't known to be sound are left out."}, "run_times": ["melt and quench on a learned NEP in LAMMPS, and an anneal on PET-MAD-S 1.6, of which only 4 hot melts are used here, 6 runs (98 to 102 atoms): 1,188 to 1,775 s each on 4 vCPUs (AMD EPYC).", "r²SCAN+rVV10 dynamics in the DFT code, for one of a quench's four stages, 16 runs (98 to 102 atoms): 153 to 202 s each on one H100.", "r²SCAN+rVV10 relaxation, 4 runs (98 to 102 atoms): 79 to 129 s each on 8 vCPUs (AMD EPYC, Intel Xeon).", "r²SCAN optical spectrum and HSE06 levels in the DFT code, 4 runs (98 to 102 atoms): 116 to 170 s each on 16 vCPUs (AMD EPYC).", "r²SCAN+rVV10 elastic constants in the DFT code, with the ions' moves proposed by the learned potential PET-MAD-S 1.6, 4 runs (98 to 102 atoms): 195 to 270 s each on 16 vCPUs (AMD EPYC, Intel Xeon).", "r²SCAN response to a field in the DFT code, 4 runs (98 to 102 atoms): 21 to 28 s each on one H100.", "r²SCAN+rVV10 force constants in the DFT code, along moves proposed by the learned potential PET-MAD-S 1.6, 4 runs (98 to 102 atoms): 179 to 250 s each on 16 vCPUs (AMD EPYC, Intel Xeon)."]}